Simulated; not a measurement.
{"material": "Im-3m Nb(100) on P-6m2 TaN(10-10)", "family": "joints between two conductors", "design": {"substrate": "TaN P-6m2", "film": "Nb", "fit": 1}, "method": "One abrupt interface between two stoichiometric slabs in vacuum, at 0 K, with the film strained to the substrate. Indices are on the axes of each space group's standard setting. Each crystal was relaxed beforehand in r²SCAN+rVV10 in VASP. The learned potential PET-MAD ranked its faces and endings, and with D3 chose the arrangement, and but for magnetic metals and some other magnets set the film's thinning and inner displacements and each slab's far face, which DFT holds as they are. r²SCAN+rVV10 in our DFT code (PAW, 480 eV, dipole correction) relaxed up to 6 Å on each side of the interface, and the same atoms of each slab alone, for up to three pairs of endings. The values are those of the pair with the highest work of separation less the cost of its two cuts, which is the potential's less what the bare slabs gain in DFT.", "check_against_measurements": {"summary": "The works were compared with published values for 30 pairs. The 6 pairs of solid elements, whose values rest on estimated surface energies, were 0.27 J/m² off (root mean square), but the 24 of a metal on a carbide, nitride or boride, mostly measured as liquid drops and then raised by 28% (the median by which the solid metals' calculated surface energies exceed their liquids' measured surface tensions), were 1.3 J/m² too high on average, and their differences hardly beat predicting none (1.15 against 1.26 J/m²). The work functions of 41 faces, nearly all of elements, were 0.31 eV off, and 0.11 eV too low on average. Works between other compounds, and the distance, are unchecked. About a fifth of the library was added after this comparison: most of its magnets, ordered alloys and semimetals, every crystal of over 24 atoms, and those with Pr, Nd or a noble gas.", "properties": {"work of separation": {"bar": "missed, with an error in a change of 1.18 J/m², against a bar of 0.45 and 1.44 for predicting no change", "least_change_taken_as_resolved": "1.45 J/m²"}, "contact potential": {"bar": "missed, with an error in a change of 0.41 eV, against a bar of 0.30 and 0.82 for predicting no change", "least_change_taken_as_resolved": "0.45 eV"}}}, "warnings": ["Nothing tests how far the two crystals would react in time, or whether this interface could be grown. Other faces, endings or oxygen contents can give very different values."], "substrate": {"formula": "TaN", "space_group": "P-6m2", "lattice_lengths_A": [2.931, 2.931, 2.881], "face": "(10-10)", "cells_in_the_ending": 1, "outer_planes_before_relaxing": "N, Ta at 0.8 Å, N at 2.5 Å", "on_the_relaxed_bare_face": "each element's outermost atom lies at a depth of 0.0 Å for N and 0.6 Å for Ta", "bare_work_function_eV": 5.44}, "film": {"formula": "Nb", "space_group": "Im-3m", "lattice_lengths_A": [3.294, 3.294, 3.294], "face": "(100)", "cells_in_the_ending": 1, "outer_planes_before_relaxing": "Nb, Nb at 1.6 Å", "note": "The lattice lengths are the unstrained crystal's, and the bare levels the strained film's.", "bare_work_function_eV": 3.74}, "fit": "4 cells of Nb(100) on 5 of TaN(10-10), with [010] along [1-21-6], in 42.2 Å² and 78 atoms; the film is strained by −0.5% and −2.2% in the plane and +1.8% along its normal", "values": {"work_of_separation_J_per_m2": 3.84, "shortest_distance_across_A": 2.08, "contact_potential_eV": -1.69}, "standard_errors": {}, "definitions": {"work_of_separation_J_per_m2": "The energy to part the interface into two relaxed slabs, with the film still strained.", "shortest_distance_across_A": "The shortest distance between an atom of the substrate and one of the film.", "contact_potential_eV": "The film's work function less the substrate's, on the bare faces that join."}, "search": ["the learned potential PET-MAD, with D3's dispersion, relaxed 32 placings, and has a work of separation of 3.79 J/m² for this one", "TaN ends, before relaxing and in one cell of its face, in N, Ta at 0.8 Å, N at 2.5 Å"], "other_endings": [], "bonding": "shortest distance across 2.08 Å (Nb–N, the film's atom first); contacts within 1.17 times their covalent radii and 0.7 Å of both atoms' shortest: Nb–N 9.5 per nm² at 2.08–2.09 Å", "structure": {"cell_A": [[-5.762, 2.93, 0.0], [-2.881, -5.861, 0.0], [0.0, 0.0, 35.84]], "symbols": "Ta N Ta N Ta N Ta N Ta N Ta N Ta N Ta N Ta N Ta N Ta N Ta N Ta N Ta N Ta N Ta N Ta N Ta N Ta N Ta N Ta N Ta N Ta N Ta N Ta N Nb Nb Nb Nb Nb Nb Nb Nb Nb Nb Nb Nb Nb Nb Nb Nb Nb Nb Nb Nb Nb Nb Nb Nb Nb Nb Nb Nb", "substrate_atoms": 50, "positions_from_the_learned_potential_A": [[-5.76, 0.0, 6.55], [-4.32, -1.46, 7.38], [-5.76, -1.46, 9.07], [-4.32, -2.93, 9.92], [-5.76, -0.0, 11.6], [-4.32, -1.47, 12.45], [-5.76, -1.47, 14.14], [-4.31, -2.93, 14.98], [-5.77, -2.91, 16.69], [-4.31, -1.44, 17.4], [-2.88, -5.86, 6.55], [-4.32, 1.47, 7.38], [-5.76, 1.47, 9.07], [-4.32, -0.0, 9.92], [-5.76, 2.93, 11.6], [-4.32, 1.47, 12.45], [-5.76, 1.46, 14.14], [-4.31, 0.0, 14.96], [-5.75, -0.02, 16.68], [-4.32, 1.46, 17.48], [-2.88, 0.0, 6.55], [-1.44, -1.46, 7.38], [-2.88, -1.46, 9.07], [-1.44, -2.93, 9.92], [-2.88, -0.0, 11.6], [-1.44, -1.47, 12.45], [-2.88, -1.47, 14.15], [-1.45, -2.94, 14.98], [-2.88, -2.93, 16.76], [-1.42, -1.48, 17.39], [-5.76, -2.93, 6.55], [-4.32, -4.39, 7.38], [-5.76, -4.4, 9.07], [-1.44, -0.0, 9.92], [-5.76, -2.93, 11.6], [-4.32, -4.4, 12.45], [-5.76, -4.39, 14.14], [-1.44, -0.0, 14.96], [-2.87, 0.03, 16.69], [-4.34, -4.38, 17.4], [-2.88, -2.93, 6.55], [-7.2, -1.46, 7.38], [-2.88, -4.4, 9.07], [-7.2, -2.93, 9.92], [-2.88, -2.93, 11.6], [-7.2, -1.47, 12.45], [-2.88, -4.39, 14.15], [-7.21, -2.93, 14.96], [-5.77, 2.9, 16.69], [-7.22, -1.49, 17.4], [-5.07, -3.66, 29.29], [-4.34, 1.48, 27.78], [-3.62, -0.72, 26.1], [-4.34, 1.48, 24.42], [-3.66, -0.76, 22.76], [-4.34, 1.47, 21.25], [-3.96, -0.71, 19.33], [-7.95, -2.19, 29.29], [-1.46, 0.01, 27.78], [-6.5, 0.75, 26.1], [-1.46, 0.01, 24.42], [-6.54, 0.79, 22.75], [-1.46, 0.01, 21.09], [-6.44, 1.11, 19.32], [-3.63, -0.73, 29.29], [-5.78, -1.46, 27.78], [-5.06, -3.65, 26.1], [-5.78, -1.45, 24.42], [-5.02, -3.69, 22.75], [-5.77, -1.46, 21.1], [-5.11, -4.03, 19.32], [-6.51, 0.74, 29.29], [-2.9, -2.92, 27.78], [-7.94, -2.18, 26.1], [-2.9, -2.92, 24.42], [-7.9, -2.14, 22.76], [-2.89, -2.92, 20.92], [-7.58, -2.2, 19.33]], "relaxed_positions_A": [[-5.76, 0.0, 6.55], [-4.32, -1.46, 7.38], [-5.76, -1.46, 9.07], [-4.32, -2.93, 9.92], [-5.76, 0.0, 11.6], [-4.32, -1.47, 12.45], [-5.76, -1.47, 14.14], [-4.31, -2.92, 14.99], [-5.77, -2.92, 16.69], [-4.29, -1.44, 17.4], [-2.88, -5.86, 6.55], [-4.32, 1.47, 7.38], [-5.76, 1.47, 9.07], [-4.32, -0.0, 9.92], [-5.76, 2.93, 11.6], [-4.32, 1.47, 12.45], [-5.76, 1.46, 14.14], [-4.31, 0.0, 14.98], [-5.75, -0.01, 16.69], [-4.32, 1.47, 17.46], [-2.88, 0.0, 6.55], [-1.44, -1.46, 7.38], [-2.88, -1.46, 9.07], [-1.44, -2.93, 9.92], [-2.88, 0.0, 11.6], [-1.44, -1.47, 12.45], [-2.88, -1.47, 14.15], [-1.45, -2.94, 14.99], [-2.88, -2.93, 16.73], [-1.41, -1.5, 17.39], [-5.76, -2.93, 6.55], [-4.32, -4.39, 7.38], [-5.76, -4.4, 9.07], [-1.44, -0.0, 9.92], [-5.76, -2.93, 11.6], [-4.32, -4.4, 12.45], [-5.76, -4.39, 14.14], [-1.44, 0.0, 14.98], [-2.87, 0.02, 16.69], [-4.35, -4.36, 17.39], [-2.88, -2.93, 6.55], [-7.2, -1.46, 7.38], [-2.88, -4.4, 9.07], [-7.2, -2.93, 9.92], [-2.88, -2.93, 11.6], [-7.2, -1.47, 12.45], [-2.88, -4.39, 14.15], [-7.21, -2.93, 14.98], [-5.77, 2.91, 16.69], [-7.23, -1.49, 17.4], [-5.05, -3.67, 29.32], [-4.33, 1.47, 27.81], [-3.61, -0.73, 26.13], [-4.33, 1.47, 24.45], [-3.64, -0.76, 22.8], [-4.32, 1.47, 21.25], [-4.01, -0.72, 19.34], [-7.93, -2.2, 29.32], [-1.45, 0.0, 27.81], [-6.49, 0.74, 26.13], [-1.45, 0.0, 24.45], [-6.52, 0.78, 22.79], [-1.44, 0.0, 21.17], [-6.43, 1.18, 19.32], [-3.61, -0.74, 29.32], [-5.77, -1.46, 27.81], [-5.05, -3.66, 26.13], [-5.77, -1.46, 24.45], [-5.02, -3.7, 22.79], [-5.76, -1.46, 21.17], [-5.1, -4.11, 19.32], [-6.49, 0.73, 29.32], [-2.89, -2.93, 27.81], [-7.93, -2.19, 26.13], [-2.89, -2.93, 24.45], [-7.89, -2.16, 22.8], [-2.88, -2.93, 21.02], [-7.51, -2.21, 19.34]], "largest_force_eV_per_A": 0.045}, "run_times": ["structure search with the learned potential PET-MAD and D3 (78 atoms): 87 s on 16 vCPUs (AMD EPYC).", "r²SCAN+rVV10 relaxation of a slab in our DFT code, 3 runs (28 to 78 atoms): 41 to 446 s each on 16 vCPUs (AMD EPYC, Intel Xeon).", "r²SCAN+rVV10 single point of a slab in our DFT code, 3 runs (28 to 78 atoms): 39 to 252 s each on 16 vCPUs (Intel Xeon)."]}